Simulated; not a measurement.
{"film": "amorphous In–Ga–Zn oxide (In:Ga:Zn = 1:3:6)", "defect": "an oxygen vacancy", "method": "Plane-wave PAW DFT in VASP 6.6.1, with the potentials In_d, Ga_d_GW, Zn, O and H, at 450 eV, in a periodic amorphous cell of about 72 metal atoms, made self-consistent at the one k-point (¼, ¼, ¼). Each run begins with a rough one in PBEsol, which in a charged cell gives a BRMIX warning, as it starts from neutral atoms. Every run is a single point at a structure that r²SCAN relaxed in our DFT code, in a cell that a learned potential had quenched. A defect's structure is a minimum from a search about one site. It needn't be the lowest there, nor its charge the stable one. The cell has one defect for about 100 O, and a uniform background cancels any charge. Its O are matched to the perfect film's by the least movement, which also names any vacant site, and a distance from the defect is from the nearest of that site and its H. r²SCAN and LAK are meta-GGAs, and HSE06 is a screened hybrid. A shift is a core electron's binding energy, as XPS sees it, less its element's mean in the perfect cell. An initial-state shift has no hole, and is that of the depth of r²SCAN's 1s level, for the metals too. A shift with the hole comes from the cost in total energy of taking an electron from one atom's O 1s, In 3d, Ga 2p or Zn 2p shell and out of the cell, while the valence electrons relax, without spin, and the atoms and the other core electrons are held. That cost less the 1s level's depth is set against its mean over eight O, or two atoms of that metal, drawn at random from the perfect cell, and the difference is added to the initial-state shift. A defect's cell is aligned with the perfect one on the levels of the half of the atoms that lie furthest from the defect. The atoms described are any hydroxyl's O, the nearest metal to any H on metal and, where electrons are trapped, the nearby metal or pair of metals whose spheres gain most s electrons in r²SCAN. Beside an H, those must also match the metals that hold the electrons in our DFT code. If that leaves no O or no metal, the most changed one is added, which is that within 4 Å whose 1s level the defect moves most, up or down. In, Ga and Zn count as bonded to O within 2.65, 2.35 and 2.5 Å, and to H within 2.45, 2.2 and 2.25, and H to O within 1.3.", "film's_making": "The film is modelled by 8 cubic, periodic and stoichiometric cells of 154 atoms, with no surface and no hydrogen of their own. A learned potential cooled each from a melt, at 10 K/ps from 1,900 to 700 K, at no pressure. r²SCAN relaxed the cells to zero pressure, though a cube keeps a shear stress of about 1 GPa, and aged them: it put a vacancy (neutral, and +2) or a proton at each O, or a hydride beside each metal atom, relaxed, undid that and relaxed again, and kept any form that was over 0.04 eV lower with no O–O or metal–metal bond. A wider search can still find lower ones. A sputtered or ALD film isn't made so, and its structure may differ.", "known_errors": "An initial-state shift can have the wrong sign beside a defect: in our first 450 or so defects, r²SCAN's hole added 0.4 to 1.0 eV at a hydroxyl, and took 0.3 to 1.0 eV from a metal with trapped electrons, 0.2 ± 0.1 from a hydride's metal and 0.1 ± 0.2 from an O beside a vacancy. Beside a charged defect that was alone, with no free carriers, the shifts would be roughly 0.2 eV higher for each positive charge and lower for each negative one, which can be 100% of them, and that isn't added. The few drawn atoms leave the zero of the shifts with a hole unsure by about 0.04 eV, or 8% of a shift of 0.5 eV. In five defects' cells, a cutoff of 600 eV or four k-points moved r²SCAN's shifts by at most 0.01 eV, or 2% of their mean size. Between gases, such shifts were within about 5% of those of PySCF with all electrons, though each metal had only two or three gases. No larger cell was tried, and no second code has repeated a film.", "lab_check": "Against hydroxyls' measured O 1s shifts in eight crystalline hydroxides and oxyhydroxides, r²SCAN's were 14% (0.16 eV) off on average, mostly too small, which passes our bar of 25%. LAK's and HSE06's were 12% off. In amorphous InGaZnO₄, ZnGa₂O₄ and ZnAl₂O₄, seven separations of O 1s from a metal's line, less the same in that metal's own oxide, were 92% (0.23 eV) off in r²SCAN, which misses that bar, though the sources themselves scatter by 0.1 to 0.3 eV. The shifts of metal–metal bonds in GaSe and InSe had the right sign and were 33% too small, but are too few for a test. No shift at a vacancy or a hydride was checked.", "series": "XPS shifts: oxygen vacancies in amorphous In–Ga–Zn oxide (In:Ga:Zn = 1:3:6)", "cell": {"name": "cell 7, site 102", "atoms_with_no_defect": "In7 Ga21 Zn42 O84", "side_Å": 12.59, "film's_density_g/cm³": 5.44}, "charge": "+2", "metals_about_the_vacant_site_in_the_perfect_film": "GaZn3", "atoms_within_4_Å_of_the_defect_or_described_below,_by_their_numbers_in_this_cell,_xyz_in_Å": "the vacant site: 0.00 0.00 0.00; O 127: 0.26 -0.61 1.57; O 82: 1.30 1.27 -0.85; Zn 51: 1.78 0.45 0.87; Zn 28: -0.15 0.37 -2.10; Zn 49: -0.79 0.98 1.73; Ga 24: -0.08 -2.27 0.93; O 78: -0.89 2.56 0.65; O 72: 1.17 -2.62 -0.33; O 137: -1.30 -1.25 -2.32; O 124: -1.77 -2.61 0.32; Zn 40: 0.89 3.07 -0.23; O 132: 3.38 -0.66 0.63; Ga 9: -2.58 -2.03 -1.22; Zn 68: 2.90 -1.82 -0.82; O 136: -1.27 1.90 -2.78; O 107: -2.48 0.68 2.55; Zn 34: -1.63 3.04 -1.22; Zn 57: 2.68 1.28 -2.30; O 120: 1.21 0.70 -3.53; O 88: 2.50 0.92 2.73", "about_this_form": ["A wider search in r²SCAN has since found a lower form at this site and charge."], "atoms": [{"line": "O 1s of atom 82", "is": "the most changed O within 4 Å", "neighbours_(and_how_many_O_each_metal_has)": "Zn at 1.95 Å (4 O), Zn at 1.96 Å (4 O), Zn at 2.01 Å (4 O), Zn at 2.11 Å (4 O)", "from_the_defect_Å": 2.0, "in_the_perfect_film": "Zn at 1.86 Å (4 O), Zn at 1.89 Å (4 O), Zn at 1.89 Å (4 O)", "moved_from_there_Å": 1.07, "initial-state_shift_in_r²SCAN_eV": 0.45, "of_which_the_change_from_the_perfect_film_eV": 1.05, "shift_with_the_hole_eV": {"r²SCAN": 0.19, "LAK": 0.19, "HSE06": 0.19}}, {"line": "Zn 2p of atom 49", "is": "the most changed metal within 4 Å", "neighbours": "O at 1.90, 1.91, 1.92 and 2.33 Å; nearest metal Zn at 2.76 Å", "from_the_defect_Å": 2.14, "in_the_perfect_film": "O at 1.84, 1.87 and 1.90 Å; nearest metal Zn at 3.03 Å", "moved_from_there_Å": 0.8, "initial-state_shift_in_r²SCAN_eV": 0.19, "of_which_the_change_from_the_perfect_film_eV": -0.48, "shift_with_the_hole_eV": {"r²SCAN": 0.1, "LAK": 0.08, "HSE06": 0.09}}], "other_atoms_within_4_Å": {"columns": "the atom (and its neighbours), its distance from the defect in Å, its initial-state shift in r²SCAN, and the change in that from the perfect film, in eV", "rows": ["O 127 (GaZn2, was InGaZn) 1.70 0.10 0.42", "Zn 51 (4 O) 2.03 0.25 0.00", "Zn 28 (4 O) 2.13 0.50 0.11", "Ga 24 (4 O) 2.46 0.24 0.35", "O 78 (Zn4, was Zn5) 2.79 -0.26 -0.09", "O 72 (InGaZn) 2.88 -0.07 0.17", "O 137 (Ga2Zn) 2.94 0.47 0.17", "O 124 (Ga2Zn) 3.17 0.14 0.03", "Zn 40 (4 O) 3.21 0.28 0.27", "O 132 (InZn3) 3.50 0.01 0.02", "Ga 9 (4 O) 3.50 -0.01 0.03", "Zn 68 (4 O) 3.52 -0.04 0.01", "O 136 (Zn4) 3.60 0.34 -0.12", "O 107 (Ga2Zn2, was GaZn2) 3.62 0.10 0.05", "Zn 34 (4 O) 3.66 0.27 -0.10", "Zn 57 (4 O) 3.76 0.23 0.30", "O 120 (Zn4) 3.80 -0.04 -0.25", "O 88 (In3Zn) 3.81 -0.01 0.15"]}, "initial-state_shifts_in_r²SCAN_of_the_cell's_83_O": {"mean_change_from_the_perfect_film_of_the_11_within_4_Å_eV": 0.14, "greatest_eV": {"here": 0.87, "at_the_same_sites_in_the_perfect_film": 0.73}, "number_over_+0.8_eV": {"here": 1, "at_the_same_sites_in_the_perfect_film": 0}}, "rough_addition_to_the_shifts_beside_the_defect_if_it_were_alone,_with_no_background_or_free_carriers,_as_a_point_charge_in_the_film's_calculated_static_permittivity_eV": 0.45, "mean_seconds_for_one_hole_on_16_vCPUs,_with_the_last_two_starting_from_r²SCAN's_orbitals": {"the start in PBEsol": 202, "r²SCAN": 294, "LAK": 358, "HSE06": 2097}, "run_times": ["r²SCAN ground state, with core levels and field gradients, in VASP, 2 runs (153 to 154 atoms): 504 to 616 s each on 16 vCPUs (AMD EPYC).", "single points with a core hole in r²SCAN, then LAK, then HSE06, in VASP, 2 runs (153 atoms): 2,656 to 3,250 s each on 16 vCPUs (AMD EPYC, Intel Xeon).", "LAK ground state, with core levels and field gradients, in VASP (153 atoms): 402 s on 16 vCPUs (AMD EPYC).", "HSE06 ground state, with core levels and field gradients, in VASP (153 atoms): 2,406 s on 16 vCPUs (Intel Xeon)."]}